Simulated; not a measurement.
{"property": "XPS core-level shifts at a defect", "host": "zinc-blende GaP", "formula": "GaP", "space_group": "F-43m", "defect": "Cd on a site of Ga next to O on a site of P", "symbol": "Cd_Ga–O_P(-2)", "charge": -2, "series": ["Core-level shifts of O in zinc-blende GaP", "Core-level shifts of Cd in zinc-blende GaP", "Core-level shifts of the host's atoms around a guest on a site of Ga next to O on a site of P in zinc-blende GaP"], "method": "Every value is calculated by DFT, and not measured, in the plane-wave PAW program VASP 6.6.1. The cell has 216 sites, on a lattice from r²SCAN in our DFT code, with one mean-value k-point, a cutoff of 410 eV, a finer grid for the density than usual and the PAW files Cd, Ga_GW, O and P_GW. The Ga that gets a hole has Ga_d_GW instead, whose d shell is in the valence, both with the hole and without, but not in the relaxation or the table of atoms. The start is the lowest state of this charge in an earlier search of many sites, shapes and spins, in r²SCAN and HSE06. Its relaxation is in the meta-GGA r²SCAN, as a closed shell. That state's bonds, charges and core levels are used to choose at most three atoms, within 5.5 Å of the defect. On that structure, r²SCAN, the screened hybrid HSE06 and the GGA PBEsol give each one's binding energy as the difference of two total energies (ΔSCF), without and with a whole core hole. Its electron leaves the cell, the valence electrons relax, and the atoms and the other core electrons are held. The hole has no spin, and there is no spin–orbit coupling. Such an energy holds a constant of the PAW file, so only its shift is given, from a reference in the same supercell. Our own code aligns each cell with the perfect one by its far atoms' core levels, and takes out the potential of a charged defect's images, as Kumagai and Oba's point charges (Phys. Rev. B 89, 195205) in the crystal's calculated static permittivity. Bader charges are from critic2, with the smooth valence density summed in the whole density's basins, so they can differ from all-electron ones. The warm-ups start from neutral atoms' density, which in a charged cell draws a harmless warning from VASP's mixer (BRMIX).", "definitions": "A positive shift is to a higher binding energy. It's that between two peaks of one sample, with one Fermi level, in the limit of few defects. A defect that moves the Fermi level also moves all the peaks together, which isn't counted. A charged defect's own potential is counted, with no screening by free carriers or by a nearby defect of the other sign. The initial-state part is from the Kohn–Sham core level in the ground state, and the screening part is the rest, which is negative where the electrons screen the hole better than at the reference. The final state is the one that an SCF with a closed shell reached, and there are no satellites, widths or intensities. Few atoms lie beside a dilute defect, so a shift doesn't show that its peak could be seen. A small v is a vacancy.", "lab_check": "This method missed its lab check, whose mark was a mean miss of 25%. On 36 shifts of a host's atom with one or two known bonds changed, r²SCAN's mean miss was 0.63 eV, or 56% of the measured shifts' mean size (59% in HSE06 and 52% in PBEsol). Of the 34 that were measured at 0.3 eV or more, it gave 33 the right sign and 1 almost no shift, but it gave the smaller shift of Si–H in silicon the wrong sign. All are lines of O, C, Si, Ge or As, so no metal's line was checked, and none was measured at a lone defect in a bulk crystal. They are of the same bond at a surface, at an interface or in a film, where its strain, screening and charge differ. Our shift was too large in 13 of the 14 where our defect was charged (mostly O–H), and too small in 15 of the 22 where it was neutral. On 6 shifts between two forms of a guest, mostly in heavily doped or implanted samples, r²SCAN's mean miss was 2.55 eV (89%), with every sign right. Most of that miss is from two shifts in SiO₂ between forms of opposite charge, which it made about 2.5 times too large.", "known_error": "In our tests in r²SCAN, a cell about twice as large moved 35 shifts at 16 charged defects by a mean 0.02 eV (1.5% of their mean size) and at most 0.08, and 12 shifts at 6 neutral ones by a mean 0.04 eV (6%) and at most 0.15, at a deep defect in silicon. A cutoff of 600 eV with harder PAW files for the light elements moved 20 shifts by a mean 0.01 eV (0.7%). Like atoms' core levels in the perfect cells differ by up to 0.04 eV, and mostly by under 0.01, so a shift of under 0.1 eV means little. Searching 61 defects again, with three times the random moves, found a lower state at 7 of their 183 stable charges (4%).", "notes": ["With one k-point, atoms that should be alike beside a deep defect in silicon can differ in their places and shifts, and the most shifted of them is the one given. This host has shown the same error."], "lines": [{"line": "O 1s", "atom": "O1", "which": "the defect's own O", "neighbours_in_r²SCAN": "2 Ga at 1.87 Å and 1 Cd at 2.32 Å", "Bader_charge_in_r²SCAN_e": -1.19, "against": "the line of O_P(+1) in the same crystal", "shift_eV": {"r²SCAN": -2.11, "HSE06": -2.17, "PBEsol": -1.94}, "agreement_between_methods": "The three methods agree on the sign. They span 0.23 eV, or 11% of their mean size.", "parts_in_r²SCAN_eV": {"initial_state": -2.27, "screening": 0.16}, "alignment_and_images_included_in_r²SCAN_eV": -0.62, "reference_sites_in_r²SCAN": [{"neighbours": "3 Ga at 2.02 to 2.03 Å", "Bader_charge_e": -1.18}]}, {"line": "Cd 3d", "atom": "Cd2", "which": "the defect's own Cd", "neighbours_in_r²SCAN": "1 O at 2.32 Å, 3 P at 2.57 to 2.72 Å and 1 Ga at 2.79 Å", "Bader_charge_in_r²SCAN_e": 0.7, "against": "the line of Cd_Ga(-1) in the same crystal", "shift_eV": {"r²SCAN": -0.4, "HSE06": -0.42, "PBEsol": -0.41}, "agreement_between_methods": "The three methods agree on the sign. They span 0.02 eV, or 5% of their mean size.", "parts_in_r²SCAN_eV": {"initial_state": -0.51, "screening": 0.11}, "alignment_and_images_included_in_r²SCAN_eV": -0.24, "reference_sites_in_r²SCAN": [{"neighbours": "4 P at 2.49 Å", "Bader_charge_e": 0.57}]}, {"line": "Ga 2p", "atom": "Ga8", "which": "the Ga whose bonds the defect changes most, or one of several such, which is on or near a site of its own, 2.8 Å from the nearest part of the defect", "neighbours_in_r²SCAN": "3 P at 2.42 to 2.53 Å, 1 Cd at 2.79 Å and 1 O at 2.90 Å", "Bader_charge_in_r²SCAN_e": 0.45, "against": "the line of Ga in the perfect crystal", "shift_eV": {"r²SCAN": -1.49, "HSE06": -1.51, "PBEsol": -1.35}, "agreement_between_methods": "The three methods agree on the sign. They span 0.16 eV, or 11% of their mean size.", "parts_in_r²SCAN_eV": {"initial_state": -1.41, "screening": -0.08}, "alignment_and_images_included_in_r²SCAN_eV": -0.45, "reference_sites_in_r²SCAN": [{"neighbours": "4 P at 2.36 Å", "Bader_charge_e": 0.8}]}], "structure_in_r²SCAN": {"shape": "One O lies 0.95 Å from a 4-fold site of P, with 2 Ga at 1.87 Å and 1 Cd at 2.32 Å. One Cd lies 0.66 Å from a 4-fold site of Ga, with 1 O at 2.32 Å, 3 P at 2.57 to 2.72 Å and 1 Ga at 2.79 Å. Those two atoms are 2.32 Å apart.", "largest_force_eV_per_Å": 0.03, "triplet_above_the_closed_shell_at_this_structure_and_k_point_eV": 1.24, "references": {"Cd_Ga(-1)": "One Cd lies on a 4-fold site of Ga, with 4 P at 2.49 Å.", "O_P(+1)": "One O lies 0.39 Å from a 4-fold site of P, with 3 Ga at 2.02 to 2.03 Å."}, "primitive_cell_Å": ["2.7260 -2.7260 0.0000", "-2.7260 0.0000 -2.7260", "2.7260 2.7260 0.0000"], "supercell_matrix": [[-3, -6, -3], [-3, 0, 3], [-3, 0, -3]], "nearest_image_Å": 16.4}, "run_times": ["r²SCAN relaxation in VASP, with core levels and a triplet's single point, 3 runs (216 atoms): 1,177 to 2,821 s each on 16 vCPUs (AMD EPYC).", "r²SCAN relaxation of the perfect cell in VASP, with core levels (216 atoms): 505 s on 16 vCPUs (AMD EPYC).", "r²SCAN single point in VASP, and its Bader charges in critic2, 4 runs (216 atoms): 687 to 1,054 s each on 16 vCPUs (AMD EPYC, Intel Xeon).", "r²SCAN single points without a core hole and with each, in VASP, from a semilocal warm-up, 6 runs (216 atoms): 903 to 1,474 s each on 16 vCPUs (AMD EPYC, Intel Xeon).", "HSE06 single point without a core hole, in VASP, from a semilocal warm-up, 6 runs (216 atoms): 1,700 to 2,372 s each on 16 vCPUs (AMD EPYC, Intel Xeon).", "HSE06 single point with a core hole, in VASP, from a semilocal warm-up, 7 runs (216 atoms): 1,322 to 4,002 s each on 16 vCPUs (AMD EPYC, Intel Xeon).", "PBEsol single points without a core hole and with each, in VASP, from a semilocal warm-up, 6 runs (216 atoms): 366 to 1,650 s each on 16 vCPUs (AMD EPYC, Intel Xeon).", "PBEsol single point without a core hole, in VASP, from a semilocal warm-up (216 atoms): 176 s on 16 vCPUs (Intel Xeon)."]}